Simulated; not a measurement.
{"formula": "PbS", "space_group": "P6_3/m", "property": "effective masses", "method": {"name": "r²SCAN+rVV10 without spin–orbit coupling or phonons, as the bare bands' conductivity masses, averaged over each edge's carriers at 300 K", "program": "The DFT code and BoltzTraP2 26.3.1", "known_error": "Without spin–orbit coupling, masses in compounds of Tl, Pb, Bi, Po or At can be far off, and in our tests on two lead chalcogenides were about four times the measured ones or more."}, "notes": ["A carrier's mass is the harmonic mean over directions.", "The distance to the next band is the least at one k-point, among the states within 0.1 eV of the edge.", "Spin–orbit coupling on its heavy atoms can change the masses markedly.", "Spin–orbit coupling splits a degenerate valence top, and can make the holes' density-of-states mass lighter.", "Coordinates of k are in the reciprocal axes of the conventional cell.", "The remaining notes are on the crystal's structure and ground state.", "Without spin–orbit coupling, the gap in r²SCAN+rVV10 of a compound of Pb, Bi or Po can be far wider than the real one, as it is in PbTe and Bi₂Te₃.", "With spin–orbit coupling a gap in r²SCAN+rVV10 is usually too narrow, so it needn't be nearer the real one than the gap without."], "caution": "The crystal's structure or ground state is in some doubt; see the notes after the results.", "values": {"electron_mass_mₑ": 0.44, "electron_masses_by_direction_mₑ": {"in the ab plane": 0.31, "along c": 3.7}, "electron_density_of_states_mass_mₑ": 3.0, "effective_density_of_conduction_states_at_300_K_per_cm3": 1.3e+20, "conduction_bottom_at": "near k = (0.24, 0.13, 0.05)", "distance_to_the_next_conduction_band_eV": 0.37, "hole_mass_mₑ": 0.74, "hole_masses_by_direction_mₑ": {"in the ab plane": 1.1, "along c": 0.45}, "hole_density_of_states_mass_mₑ": 2.2, "effective_density_of_valence_states_at_300_K_per_cm3": 8.1e+19, "valence_top_at": "A", "distance_to_the_next_valence_band_eV": 0.0}, "measured": ["Measured on PbS (Fm-3m): electron mass 0.16 m_e (300 K, n-type, 1-17e17 cm-3, apparent Faraday mass assuming spherical energy surfaces, Faraday rotation).", "Measured on PbS (Fm-3m): electron mass 0.1 m_e.", "Measured on PbS (halite, Fm-3m): electron mass 0.16 m_e (density-of-states).", "Measured on PbS (Fm-3m): hole mass 0.1 m_e.", "Measured on PbS (Fm-3m): hole mass 0.1 m_e (approximate).", "Measured on PbS (halite, Fm-3m): hole mass 0.1 m_e (density-of-states)."], "structure": {"cell": {"a": 8.304, "c": 5.896}, "sites": [["Pb", "6h", 0.075, 0.377, 0.25], ["S", "6h", 0.3422, 0.2625, 0.25]], "relaxed_in": "r²SCAN+rVV10", "starting_structure": "a calculated one from the Alexandria database"}, "ground_state": {"method": "r²SCAN+rVV10", "program": "dft", "energy_above_hull_meV_per_atom": 131, "magnetic_order": "none"}, "notes_on_the_results": {"notes": ["Four bands meet at the valence top, to within 5 meV.", "The remaining notes are on the crystal's structure and ground state.", "The crystal's relaxation moved far from the starting structure.", "The crystal lies 131 meV per atom above another structure of this formula, a measured one (COD 9013402) in space group Fm-3m."]}, "run_times": {"this_property": ["r²SCAN+rVV10 single point with band energies, 2 runs (12 atoms, 36 k-points): 7 s (bands at 1 k-point) and 12 s (bands at 20 k-points) on 4 vCPUs.", "r²SCAN+rVV10 single point with band energies, 5 runs (12 atoms, 36 k-points): from 8 s (bands at 240 k-points) to 18 s (bands at 320 k-points) on 16 vCPUs, summing to 63 s.", "BoltzTraP2, band interpolation and Boltzmann transport (12 atoms, 7 bands, 643 irreducible k-points): 22 s on 4 vCPUs (AMD EPYC).", "Together these used 20 vCPU-minutes."]}}